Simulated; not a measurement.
{"formula": "HoIrSi3", "space_group": "I4mm", "property": "electric field gradients and quadrupole couplings", "method": {"name": "r²SCAN", "program": "our DFT code", "known_error": "These runs use's own PAW data, which differ from the ground state's."}, "notes": ["The gradients are for atoms at rest. Vzz is the tensor's principal value of largest size. A coupling is the size of eQVzz/h, for the isotope's tabulated quadrupole moment Q (Stone, IAEA, INDC(NDS)-0833, 2021). A site's number counts its element's sites in the structure's order.", "Spin–orbit coupling is left out, which can move the gradients at and beside Ir. In our tests it moved some heavy elements' by next to nothing, and Bi's in Bi₂Se₃ by over half.", "In our tests on five metals of lanthanides with 4f in the core, each relaxed in both codes, our DFT code's and VASP's gradients at atoms other than the lanthanide and Pt differed by up to a quarter, and small ones and their asymmetries by more.", "Any hyperfine field from the 4f moments of Ho is left out.", "The remaining notes are on the crystal's structure and ground state.", "Ho is calculated as trivalent, with its 4f electrons held in the core, so their moment and levels are left out. Its PAW file is pslibrary's, regenerated with an added f projector that was set by agreement with VASP.", "The ground state's values with spin–orbit coupling are our DFT code's without it, plus the changes that VASP finds in r²SCAN, since our DFT code can't add it with our PAW files that hold 4f electrons in the core."], "caution": "Some of these results are doubtful; see the notes after them.", "structure": {"cell": {"a": 4.156, "c": 9.771}, "sites": [["Ho", "2a", 0, 0, 0], ["Ir", "2a", 0, 0, 0.3451], ["Si", "2a", 0, 0, 0.5821], ["Si", "4b", 0, 0.5, 0.232]], "relaxed_in": "r²SCAN", "starting_structure": "a calculated one from the Materials Project"}, "values": {"sites": {"Ho": {"Vzz_1e21_V_per_m2": null}, "Ir": {"Vzz_1e21_V_per_m2": -9.5, "asymmetry": 0.0, "Vzz_axis": "along c (towards a neighbouring Si)", "isotope": "191Ir", "quadrupole_coupling_size_MHz": 187, "highest_NQR_line_MHz": 93.7}, "Si1": {"Vzz_1e21_V_per_m2": -4.56, "asymmetry": 0.0}, "Si2": {"Vzz_1e21_V_per_m2": 5.92, "asymmetry": 0.13}}}, "ground_state": {"method": "r²SCAN", "program": "our DFT code", "energy_above_hull_meV_per_atom": 15, "magnetic_order_without_4f_moments": "none"}, "notes_on_the_results": {"notes": ["In 10²¹ V/m², Vzz comes out as +4.93 (asymmetry 0.00) at Ho. That isn't given as a value, since the 4f electrons are frozen as a round shell, which leaves out their own gradient.", "By Löwdin's projections in our DFT code, Ir's d orbitals hold 8.14 electrons, and dxy + dx²−y² − (dxz + dyz)/2 − dz² is −0.03, with z along the axis of Vzz. These counts move charge from anions to cations, so they compare only between sites with like neighbours, and to about 0.03 electron. A positive imbalance makes Vzz more positive, but uneven p orbitals, which aren't counted, often outweigh it.", "The gradient at Ir is less sure than the known error says.", "At Si1 and Si2, a coarser mesh of k-points may change the gradient by up to a quarter, or by 0.04 × 10²¹ V/m² where it is small."]}, "run_times": {"this_property": ["Our DFT code, r²SCAN single point with electric field gradients (5 atoms, 4,800 k-points): 23 s on 4 vCPUs (Intel Xeon).", "Our DFT code, r²SCAN single point with electric field gradients on a coarser k-mesh as a check (5 atoms, 2,025 k-points): 34 s on 4 vCPUs (Intel Xeon).", "Our DFT code, r²SCAN single point (5 atoms, 1,125 k-points): 15 s on 4 vCPUs (AMD EPYC).", "Together these used 4.8 vCPU-minutes."]}}